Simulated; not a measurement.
{"formula": "Hf2InC", "space_group": "P6_3/mmc", "property": "relaxed structure and ground state", "method": {"name": "AM05", "program": "VASP 6.6.1", "in_general": "The crystal is relaxed with density functional theory in VASP, a plane-wave PAW code, using AM05, a GGA functional, with spin. DFT starts from a learned potential's guess (PET-MAD or PET-OMat) where that lies near the starting structure, and from the starting structure too where the guess goes far. A few collinear magnetic orders are tried wherever a moment survives, and the relaxation keeps the starting symmetry unless such an order lowers it. All this is at 0 K, for perfectly ordered crystals, without zero-point energy, spin–orbit coupling, a Hubbard U or long-range dispersion forces. VASP gives the energies, forces and stresses, and our own optimiser moves the atoms and the cell, with the stress corrected for the finite cutoff."}, "values": {"volume_Å3_per_atom": 17.2, "density_g_per_cm3": 11.67, "band_gap_eV": 0.0, "magnetic_order": "none"}, "structure": {"cell": {"a": 3.286, "c": 14.715}, "sites": [["Hf", "4f", "1/3", "2/3", 0.5823], ["In", "2c", "1/3", "2/3", 0.25], ["C", "2a", 0, 0, 0]], "relaxed_in": "AM05", "starting_structure": "a calculated one from the Materials Project", "before_relaxation": {"space_group": "P6_3/mmc", "cell": {"a": 3.31, "c": 14.773}, "sites": [["Hf", "4f", "1/3", "2/3", 0.5823], ["In", "2c", "1/3", "2/3", 0.25], ["C", "2a", 0, 0, 0]]}}, "notes_on_the_results": {"notes": ["Relaxed Hf₂InC: space group P6_3/mmc, 8 atoms in the primitive cell, 17.20 Å³ per atom, 11.67 g/cm³", "Neighbours: Hf has 3 C at 2.25 Å, 9 Hf (3 at 3.08 and 6 at 3.29 Å) and 3 In at 3.11 Å. In has 6 Hf at 3.11 Å and 6 In at 3.29 Å [anticuboctahedron]. C has 6 Hf at 2.25 Å [CHf₆ octahedron, angles 86 to 94°].", "Elemental C couldn't be calculated in AM05, so there is no formation energy.", "Magnetism: no moments. No lower state came from starting with parallel spins.", "Band gap (AM05): none, so it is a metal. The density of states at the Fermi level, averaged over about 0.1 eV, is 0.25 per eV per atom."]}, "run_times": {"this_calculation": ["VASP, AM05 single point, 4 runs (8 atoms): from 41 s (72 k-points, spin-polarised, light settings) to 64 s (432 k-points) on 16 vCPUs (AMD EPYC), summing to 3.7 min.", "The learned potential PET-OMat, finite-difference Hessian to precondition DFT's relaxation, 2 runs (8 atoms): 8 to 9 s each on 4 vCPUs (AMD EPYC).", "VASP, AM05 relaxation, 2 runs (8 atoms, 3 steps): 95 s (162 k-points) and 2.3 min (432 k-points) on 16 vCPUs.", "VASP, AM05 single point with band energies (8 atoms, 432 k-points, bands at 96 k-points): 2.1 min on 16 vCPUs (AMD EPYC).", "Together these used 2.6 vCPU-hours."]}}